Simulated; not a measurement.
{"property": "hyperfine couplings of a paramagnetic defect, as ESR and ENDOR would see them", "host": "silicon", "formula": "Si", "defect": "C on a site of Si next to In on a site of Si", "symbol": "C_Si–In_Si", "charge": 0, "spin_S": "1/2", "method": "Every coupling is calculated by DFT, and not measured, in the plane-wave PAW program VASP 6.6.1 (a patched build), with the tensors as in Szász, Hornos, Marsman and Gali (Phys. Rev. B 88, 075202). Each is under its method's name: the screened hybrid HSE06; DD-PBE0, an unscreened hybrid with a share of 1/ε∞ = 0.089 of exact exchange (with ε∞ from HSE06 in our DFT code); the meta-GGA r²SCAN; or the GGA PBEsol. With less exact exchange a trapped carrier tends to spread further. The cell has 216 sites, on r²SCAN's lattice from our DFT code, with the Γ point alone, a cutoff of 400 eV and the PAW files C, In and Si_GW. The starting structure and the spin came from an earlier search over sites, shapes and spins, in r²SCAN and HSE06 in our DFT code. HSE06 relaxed it at that spin, aiming at forces under 0.05 eV/Å. Each method was then made self-consistent at that one structure and spin, from HSE06's orbitals. To show the one k-point's error, which is probably smaller in the hybrids, PBEsol was also run on a 2×2×2 Monkhorst–Pack mesh. The contact term includes VASP's perturbative term for the core's polarisation at C, which VASP finds with a GGA's potential in every method. It leaves out the frozen core's polarisation at In and Si. No quadrupole coupling is given for In, as the field gradient there depends too much on the PAW file or on spin–orbit coupling. The calculation is scalar-relativistic, with no spin–orbit coupling, and so has no g shift and no orbital term. It has no vibrations either. Nuclear spins, moments and abundances are from EasySpin's table, after Stone (IAEA INDC(NDS)-0658 and 0650).", "lab_check": "For nuclei other than transition-metal guests' own, the method passed its check against 73 measured couplings of 45 centres: HSE06's median error in a coupling's size was 7%, with 65 within 30%. DD-PBE0's was 7%, r²SCAN's 10% and PBEsol's 19%. HSE06's median error in 16 measured quadrupole couplings' sizes was 8%, and 58 of 71 centres had the point group of their source's model. Signs weren't checked, and many of the measured values were read from abstracts or from others' tables. Another 8 measured centres have no finished calculation.", "known_error": "In tests in HSE06 on a few centres, the largest coupling of the atom with the most spin changed by up to 7% in a cell twice as large (5 centres, in SiC, AlN, Si₃N₄ and HfO₂), by up to 3% with a higher cutoff and finer grids (9 centres), and by under 1% when relaxed further (10). In the first two of those tests, weaker couplings changed by up to 11% and 6%. All of those were at the Γ point. For five more centres in smaller cells of InGaZnO₄, In₂O₃ and ZnO, three of them at a mean-value point, the higher cutoff and finer grids changed none by over 4%. In narrower gaps the spin reaches further, and the errors are larger: for Se⁺ in Si, in PBEsol, 512 sites on a mesh changed the nearest Si's coupling by about 20%, and a weaker one by over a factor of two. Each PAW file was tested on a few small radicals or free ions, against all-electron X2C in PySCF in the same functional, with the coupling's operator by our own code. Each isotope below has VASP's error in a for the worst test with s-like spin, and for the worst with pure p or d spin, whose a comes from polarisation alone, where there was such a test. Those errors are percentages of the all-electron HSE06 value, and a positive one lies on the side away from zero. With p or d spin, much of r²SCAN's and PBEsol's difference from HSE06 in a is this error in the core's treatment, so b and the atoms' spins compare the functionals more fairly. The field gradients weren't tested in that way. Quadrupole couplings of B, Zn, Ga, Ge and In may be somewhat off. Searching 61 defects again, with three times the random moves, found a lower state at 7 of their 183 stable charges (4%).", "definitions": "Couplings are for H = S·A·I, with the state's whole spin S, and include the sign of the isotope's magnetic moment. The isotropic part a is the contact term. The axial part b is half of the dipolar principal value of largest size, so an axial tensor has a + 2b along its axis and a − b across it. At g = 2, 28.0 MHz splits a line by 1 mT. Vzz is the electric field gradient's principal value of largest size, and η is |Vxx − Vyy|/|Vzz|. In the methods other than HSE06, b and Vzz are from the principal values whose axes lie nearest to HSE06's. An atom's spin is the net spin, in electrons, of all the space that is nearer to it than to any other atom, so a vacancy's is shared among its neighbours. The parts by angular momentum are those within its PAW sphere, which misses much of a diffuse orbital and can take in some of a neighbour's. Places are in Å from the defect's middle. They and the axes are in the Cartesian frame of the primitive cell below. A small v is a vacancy.", "notes": ["In HSE06 33% of the net spin lies on the half of the cell's atoms that are furthest from the defect and from its main spins, so the cell is too small for this state, and its couplings would be quite different in a real crystal.", "In PBEsol on the mesh a level is partly filled, or a filled one lies above an empty one, so there the state isn't a gapped ground state at this spin."], "structure_in_HSE06": {"in_words": "One C lies on a 4-fold site of Si, with 3 Si at 1.94 to 1.95 Å and 1 In at 2.31 Å. One In lies 0.34 Å from a 4-fold site of Si, with 1 C at 2.31 Å and 3 Si at 2.56 to 2.61 Å. Those two atoms are 2.31 Å apart.", "atoms_as_element_x_y_z_spin": ["C -0.67 0.65 0.67 0.01", "In 0.67 -0.65 -0.67 0.06", "Si -1.71 -0.61 1.71 0.00", "Si -1.71 1.71 -0.59 0.00", "Si 0.59 1.71 1.71 0.00", "Si 2.26 0.58 -2.26 0.01", "Si 2.25 -2.31 0.58 0.09", "Si -0.58 -2.31 -2.25 0.09"]}, "spin_on_all_atoms_by_element": {"HSE06": {"C": 0.01, "In": 0.06, "Si": 0.93}, "DD-PBE0": {"C": 0.01, "In": 0.05, "Si": 0.94}, "r²SCAN": {"C": 0.01, "In": 0.04, "Si": 0.95}, "PBEsol": {"C": 0.01, "In": 0.04, "Si": 0.95}, "PBEsol on the mesh": {"C": 0.01, "In": 0.05, "Si": 0.94}}, "isotopes": {"¹¹⁵In": {"I": "9/2", "γ/2π_MHz/T": 9.386, "Q_barn": 0.77, "natural_abundance_percent": 95.71, "tests_on_radicals": {"with s-like spin": {"all_electron_a_in_HSE06_MHz": 3007, "VASP's_error_percent": {"HSE06": -1, "r²SCAN": 1, "PBEsol": 4}}, "with pure p spin": {"all_electron_a_in_HSE06_MHz": -489, "VASP's_error_percent": {"HSE06": 8, "r²SCAN": 53, "PBEsol": 2}}, "VASP's_error_in_b_in_HSE06_percent": 2}}, "¹³C": {"I": "1/2", "γ/2π_MHz/T": 10.708, "natural_abundance_percent": 1.07, "tests_on_radicals": {"with s-like spin": {"all_electron_a_in_HSE06_MHz": 288, "VASP's_error_percent": {"HSE06": 1, "r²SCAN": 9, "PBEsol": 5}}, "with pure p spin": {"all_electron_a_in_HSE06_MHz": 83.2, "VASP's_error_percent": {"HSE06": 5, "r²SCAN": 40, "PBEsol": 19}}, "VASP's_error_in_b_in_HSE06_percent": 3}}, "²⁹Si": {"I": "1/2", "γ/2π_MHz/T": -8.465, "natural_abundance_percent": 4.6832, "tests_on_radicals": {"with s-like spin": {"all_electron_a_in_HSE06_MHz": -416, "VASP's_error_percent": {"HSE06": 1, "r²SCAN": -5, "PBEsol": 2}}, "with pure p spin": {"all_electron_a_in_HSE06_MHz": -145, "VASP's_error_percent": {"HSE06": 3, "r²SCAN": -15, "PBEsol": 8}}, "VASP's_error_in_b_in_HSE06_percent": -1}}}, "about_the_shells": "No symmetry was imposed on the runs. The approximate point group has those of the crystal's operations that keep the nearby atoms within 0.07 Å (0.2 Å in a flexible network, if its bonds match), and the main spins and their couplings within 15%, in HSE06 or on a mesh if one was run. Spins and tensors are averaged over it, since the supercell and its k-point often have less symmetry than the defect. Where they split like nuclei by more than that, the group found is too low. A shell is the nuclei of one element that lie about as far from the defect's middle and whose principal values match within about 5% of the largest, by symmetry or by chance. Its values are their mean, and its place, neighbours and axis are those of one of them. Only the defect's own atoms, those with the most spin and the most strongly coupled are given, and none that lies nearly as close to the defect's image in the next cell. The values are for one frozen structure, whose spin can be gathered on fewer atoms than ESR finds. A real centre that hops or tunnels between like distortions shows their average, and one on another of the host's sites may differ.", "approximate_point_group": "Cs", "shells": [{"nucleus": "¹¹⁵In", "count": 1, "role": "the defect's own", "place_Å": "0.67 -0.65 -0.67", "from_the_nearest_atom_with_the_most_spin_Å": 2.61, "neighbours": "1 C at 2.31 Å and 3 Si at 2.56 to 2.61 Å", "spin_on_each_atom": {"HSE06": 0.064, "DD-PBE0": 0.048, "r²SCAN": 0.045, "PBEsol": 0.037, "PBEsol on the mesh": 0.047}, "spin_in_its_sphere_in_HSE06": {"s": -0.001, "p": 0.077, "d": 0.012}, "isotropic_a_MHz": {"HSE06": -97.3, "DD-PBE0": -58.9, "r²SCAN": -59.9, "PBEsol": -24.6, "PBEsol on the mesh": -31.6}, "axial_b_MHz": {"HSE06": 43.1, "DD-PBE0": 31.7, "r²SCAN": 30.8, "PBEsol": 23.9, "PBEsol on the mesh": 19.6}, "principal_values_in_HSE06_MHz": [-142, -139, -11.1], "axis_of_b_in_HSE06": "0.71 0.00 0.71"}, {"nucleus": "¹³C", "count": 1, "role": "the defect's own", "place_Å": "-0.67 0.65 0.67", "from_the_nearest_atom_with_the_most_spin_Å": 4.17, "neighbours": "3 Si at 1.94 to 1.95 Å and 1 In at 2.31 Å", "spin_on_each_atom": {"HSE06": 0.008, "DD-PBE0": 0.008, "r²SCAN": 0.009, "PBEsol": 0.008, "PBEsol on the mesh": 0.008}, "spin_in_its_sphere_in_HSE06": {"p": 0.005}, "isotropic_a_MHz": {"HSE06": -0.83, "DD-PBE0": -0.37, "r²SCAN": 1.27, "PBEsol": -0.01, "PBEsol on the mesh": -0.25}, "core's_part_of_a_in_HSE06_MHz": -1.02, "axial_b_MHz": {"HSE06": 1.26, "DD-PBE0": 1.14, "r²SCAN": 1.19, "PBEsol": 1.03, "PBEsol on the mesh": 0.5}, "principal_values_in_HSE06_MHz": [-2.35, -1.84, 1.7], "axis_of_b_in_HSE06": "0.71 0.00 0.71"}, {"nucleus": "²⁹Si", "count": 2, "role": "the one with the most spin in HSE06", "place_Å": "2.25 -2.31 0.58", "neighbours": "3 Si at 2.32 to 2.34 Å and 1 In at 2.61 Å", "spin_on_each_atom": {"HSE06": 0.093, "DD-PBE0": 0.068, "r²SCAN": 0.067, "PBEsol": 0.05, "PBEsol on the mesh": 0.054}, "spin_in_its_sphere_in_HSE06": {"s": 0.003, "p": 0.037, "d": 0.002}, "isotropic_a_MHz": {"HSE06": -16.4, "DD-PBE0": -11.1, "r²SCAN": -16.6, "PBEsol": -9.61, "PBEsol on the mesh": -10.1}, "axial_b_MHz": {"HSE06": -12.5, "DD-PBE0": -9.13, "r²SCAN": -8.88, "PBEsol": -6.65, "PBEsol on the mesh": -6.47}, "principal_values_in_HSE06_MHz": [-41.4, -4.29, -3.51], "axis_of_b_in_HSE06": "0.66 -0.37 0.66"}, {"nucleus": "²⁹Si", "count": 2, "place_Å": "-3.23 -2.22 -4.94", "from_the_nearest_atom_with_the_most_spin_Å": 3.78, "neighbours": "4 Si at 2.36 Å", "spin_on_each_atom": {"HSE06": 0.025, "DD-PBE0": 0.02, "r²SCAN": 0.02, "PBEsol": 0.018, "PBEsol on the mesh": 0.017}, "spin_in_its_sphere_in_HSE06": {"s": 0.001, "p": 0.011, "d": 0.001}, "isotropic_a_MHz": {"HSE06": -3.87, "DD-PBE0": -3.1, "r²SCAN": -5.99, "PBEsol": -3.63, "PBEsol on the mesh": -3.39}, "axial_b_MHz": {"HSE06": -3.84, "DD-PBE0": -3.13, "r²SCAN": -3.07, "PBEsol": -2.58, "PBEsol on the mesh": -2.17}, "principal_values_in_HSE06_MHz": [-11.6, -0.25, 0.17], "axis_of_b_in_HSE06": "0.67 0.32 0.67"}, {"nucleus": "²⁹Si", "count": 2, "place_Å": "3.57 -0.87 1.87", "from_the_nearest_atom_with_the_most_spin_Å": 2.34, "neighbours": "4 Si at 2.34 to 2.36 Å", "spin_on_each_atom": {"HSE06": 0.03, "DD-PBE0": 0.024, "r²SCAN": 0.023, "PBEsol": 0.021, "PBEsol on the mesh": 0.02}, "spin_in_its_sphere_in_HSE06": {"p": 0.012, "d": 0.002}, "isotropic_a_MHz": {"HSE06": -1.49, "DD-PBE0": -1.44, "r²SCAN": -4.39, "PBEsol": -2.41, "PBEsol on the mesh": -2.69}, "axial_b_MHz": {"HSE06": -4.37, "DD-PBE0": -3.49, "r²SCAN": -3.37, "PBEsol": -2.83, "PBEsol on the mesh": -2.27}, "principal_values_in_HSE06_MHz": [-10.2, 3.19, 2.59], "axis_of_b_in_HSE06": "0.70 0.23 0.67"}, {"nucleus": "²⁹Si", "count": 1, "place_Å": "2.26 0.57 -2.26", "from_the_nearest_atom_with_the_most_spin_Å": 4.05, "neighbours": "3 Si at 2.33 to 2.35 Å and 1 In at 2.56 Å", "spin_on_each_atom": {"HSE06": 0.008, "DD-PBE0": 0.009, "r²SCAN": 0.008, "PBEsol": 0.009, "PBEsol on the mesh": 0.022}, "spin_in_its_sphere_in_HSE06": {"s": -0.001, "p": 0.003, "d": 0.001}, "isotropic_a_MHz": {"HSE06": 5.45, "DD-PBE0": 3.51, "r²SCAN": 1.68, "PBEsol": 1.79, "PBEsol on the mesh": -1.13}, "axial_b_MHz": {"HSE06": -1.74, "DD-PBE0": -1.62, "r²SCAN": -1.59, "PBEsol": -1.48, "PBEsol on the mesh": 0.09}, "principal_values_in_HSE06_MHz": [7.51, 6.87, 1.96], "axis_of_b_in_HSE06": "0.71 0.00 0.71"}, {"nucleus": "²⁹Si", "count": 2, "place_Å": "-3.25 -4.97 -2.21", "from_the_nearest_atom_with_the_most_spin_Å": 3.77, "neighbours": "4 Si at 2.34 to 2.36 Å", "spin_on_each_atom": {"HSE06": 0.015, "DD-PBE0": 0.013, "r²SCAN": 0.013, "PBEsol": 0.011, "PBEsol on the mesh": 0.013}, "spin_in_its_sphere_in_HSE06": {"p": 0.007, "d": 0.001}, "isotropic_a_MHz": {"HSE06": -2.44, "DD-PBE0": -1.98, "r²SCAN": -4.02, "PBEsol": -2.27, "PBEsol on the mesh": -2.08}, "axial_b_MHz": {"HSE06": -2.48, "DD-PBE0": -2.12, "r²SCAN": -2.12, "PBEsol": -1.79, "PBEsol on the mesh": -1.69}, "principal_values_in_HSE06_MHz": [-7.4, 0.07, 0.01], "axis_of_b_in_HSE06": "0.68 0.41 0.61"}, {"nucleus": "²⁹Si", "count": 2, "place_Å": "4.95 -4.96 0.50", "from_the_nearest_atom_with_the_most_spin_Å": 3.78, "neighbours": "4 Si at 2.36 Å", "spin_on_each_atom": {"HSE06": 0.014, "DD-PBE0": 0.012, "r²SCAN": 0.012, "PBEsol": 0.011, "PBEsol on the mesh": 0.011}, "spin_in_its_sphere_in_HSE06": {"p": 0.007}, "isotropic_a_MHz": {"HSE06": -2.1, "DD-PBE0": -1.58, "r²SCAN": -3.54, "PBEsol": -1.76, "PBEsol on the mesh": -1.68}, "axial_b_MHz": {"HSE06": -2.31, "DD-PBE0": -2.0, "r²SCAN": -1.99, "PBEsol": -1.7, "PBEsol on the mesh": -1.5}, "principal_values_in_HSE06_MHz": [-6.72, 0.24, 0.18], "axis_of_b_in_HSE06": "0.65 -0.39 0.65"}], "agreement_between_methods": {"about": "Each is against HSE06. The overlap is 1 − Σ|s − s′|/Σ(|s| + |s′|) over all atoms, and is 1 where their spins are the same. The counts and the mean are over the shells above that have a principal value of 5 MHz or more in HSE06, and the mean is of the changes' sizes, in the principal value whose axis lies nearest to that of HSE06's largest.", "DD-PBE0": {"overlap_of_the_atoms'_spins": 0.9, "shells_with_the_same_sign_of_a": "7 of 7", "same_strongest_shell": true, "mean_change_in_the_largest_principal_value_percent": 23}, "r²SCAN": {"overlap_of_the_atoms'_spins": 0.89, "shells_with_the_same_sign_of_a": "7 of 7", "same_strongest_shell": true, "mean_change_in_the_largest_principal_value_percent": 20}, "PBEsol": {"overlap_of_the_atoms'_spins": 0.83, "shells_with_the_same_sign_of_a": "7 of 7", "same_strongest_shell": true, "mean_change_in_the_largest_principal_value_percent": 36}}, "host_crystal": {"space_group": "Fd-3m", "primitive_cell_Å": ["0.0000 2.7221 -2.7221", "-2.7221 -2.7221 0.0000", "0.0000 2.7221 2.7221"], "supercell_matrix": [[-3, -6, -3], [-3, 0, 3], [-3, 0, -3]], "nearest_image_Å": 16.3}, "run_times": ["a rough start in PBEsol or PBEsol+U, an HSE06 relaxation, and the couplings in HSE06 and then in the three other methods, and in PBEsol on a mesh, in VASP (216 atoms): 6,503 s on 32 vCPUs (AMD EPYC)."]}